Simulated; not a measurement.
{"what": "the Si 2p and O 1s XPS lines at a defect", "defect": "one of the stack's own Si–Si bonds", "passivant": "H", "place": "1.6 Å into the Si from interface 1, Si(001) under SiO₂", "stack": "SiO₂ on Si(001) (model 3)", "series": ["XPS lines: the passivants of one bond (at Si89–Si104, one of the stack's own Si–Si bonds) in a stack of SiO₂ on Si(001) (model 3), by the passivant"], "model": "The clean cell has 208 atoms and is 10.9 × 10.9 Å in the plane. It repeats 18 Å of Si and 12 Å of amorphous SiO₂, with no vacuum. In the plane the Si has r²SCAN's lattice constant (a = 5.444 Å). The film is one small, fully bonded network of about 2.2 g/cm³, which stands in for the glass. The channel's atoms with one, two and three bonds to O number 2, 5 and 2 at interface 1, and 2, 5 and 0 at interface 2. The cell is one of 48 networks that were annealed by switching bonds under a model of springs, with six H atoms on chosen sorts of site. The learned potential PET-MAD relaxed the lowest, and r²SCAN chose among eight for a low energy, a clean gap, a small field in the channel and a usual density. The cell was aged until 47 anneals and pushes with PET-MAD proposed nothing that r²SCAN put 0.01 eV lower. r²SCAN then relaxed its atoms and its period. A real interface has many local structures, and this is only one. The disorder of so small a cell leaves a built-in field of about 0.5 V/nm in the film, in HSE06, which shifts its levels with depth.", "method": "XPS binding energies by ΔSCF in VASP 6.6.1, with plane waves to 420 eV and PAW potentials, in the screened hybrid HSE06, the meta-GGA r²SCAN and the GGA PBEsol, each self-consistent. A binding energy is the total energy with one core electron taken from one atom, less the ground state's, with the atoms held. The valence electrons relax about the hole. The hole is spherical and has no spin, and the other core electrons are frozen, so there are no multiplets, spin–orbit splittings, satellites or widths. The structures were relaxed beforehand in our DFT code's HSE06. The runs have the one k-point (¼, ¼, ¼). The electron leaves the cell, and the hole's periodic images are removed by this study's own solution of Komsa and Pasquarello's model, with the layers' calculated optical permittivities. That leaves a lone hole at its nearest interface, with the thick layer on each side going on for ever, and with any layer of under 8.5 Å between them as it is. No layer has free carriers. The defect has the lowest form that a search found near its site, from starts that were built by rule or proposed by learned potentials. It's named as it was built, and its bonds show what it became. Only a few of the added and near atoms have a hole. Most near ones were picked for a bond to an added atom or for the largest change of their potential in our DFT code, so they aren't typical. Each charge has the spin that a search for lower electronic states found in our DFT code, and keeps it with the hole. Of the charges that stayed at the defect, those given are up to three that HSE06 has lowest as the Fermi level crosses the gap of Si, with the one at its top, and the neutral one of a bare O vacancy. None under −4 was tried, and those over +4 only for some impurities and added protons. The defect's own images are removed by that model too, with static permittivities, and its cell is lined up with the clean stack at the far atoms. The PAW files are H, O and Si_GW. VASP's warning from BRMIX comes once, as a charged cell's run starts from neutral atoms' densities, and is harmless there. Where mixing didn't settle, a run went on by direct minimisation, and any error from FEXCP is that first try's.", "known_errors": "Against measurements, this study's HSE06 values (r²SCAN's at metals) were off on average by 0.32 eV (28.4%) in 55 shifts of atoms at interfaces or defects (with the right sign in 50 of the 51 of 0.3 eV or more), 0.33 eV (12.1%) in 16 shifts between layers (with the right sign in 16 of the 16 of 0.3 eV or more) and 0.42 eV (42% of a typical shift of 1 eV) in 38 lines counted from another element's or from a metal's Fermi level. Our marks are 25% with nine right signs in ten for each of the first two groups, and 0.5 eV for the third. By those, the first misses. Without GeO₂'s values, whose miss led us to change Ge's PAW file, the first group was 0.29 eV (26.6%) off, and the first misses. 49 more measured values have no calculated one. A measured peak's assignment to a bonding is itself often inferred, and some were measured on another shell, as Ga's and Ge's 3d. Of the shifts in the first two groups, Si's 36 were 0.20 eV (10.8%) off; O's 12 were 0.50 eV (32.1%) off. As a test of the frozen core, HSE06's shifts between gas molecules were set against all-electron ΔSCF in PySCF: Si 2p was, on average over 5 shifts, 0.26 eV (12%) too large; O 1s was, on average over 15 shifts, 0.02 eV (1%) off. In r²SCAN, a cell of twice the area moved six shifts in three clean stacks by up to 0.04 eV (4% of a shift of 1 eV), and a 4 × 4 mesh of k-points by up to 0.01. A shift between two layers includes this model's interface dipole. Its error can only be judged from the band offsets, which have the functional's own error too. In our DFT code's HSE06 its barrier for holes from Si into amorphous SiO₂, as a mean over its interfaces, is 0.69 eV (15%) under the median of 4 laboratories' measurements. Over this study's defects the size checks average 0.02, 0.03 and 0.07 eV at charges 0, ±1 and ±2 (about 9, 3 and 6% of the initial-state changes), though far-reaching forms have none. At ±3 and ±4, where few have one, the correction for the defect's images averages 0.4 eV (25%). No higher charge has one, so those are the least sure. ", "notes": ["With the defect in charge +1, the named bond is still whole, and another has broken.", "With the defect in charge 0, the passivant has left the defect's own atoms, and bonds to Si125; the named bond is still whole, and another has broken.", "With the defect in charge −1, the passivant has left the defect's own atoms, and bonds to Si125; the named bond is still whole, and another has broken.", "An unpaired electron splits the lines of the atoms that it lies on, and the values are of the mean.", "No value is given where the far atoms' levels don't move as a lone hole would move them, so that its images can't be removed. That is so in PBEsol for Si125 in charge 0."], "conventions": "A shift is positive where the binding energy is higher, and counts from a layer's mean line in the clean stack: Si 2p from that of the Si and O 1s from that of the amorphous SiO₂. A mean line is that of the layer's regular inner atoms, with their mean initial state and the mean screening of up to three of them. A shift's initial-state part is that of the core's Kohn–Sham level in the ground state, and its final-state part is the rest, which comes from how the hole is screened. Each binding energy is calculated as a difference from the same line in a gas, and put on an absolute scale by the measured Si 2p at 107.3 eV in SiH₄ (as given in Ozaki, arXiv:1607.05544, 2016) and O 1s at 539.9 eV in H₂O (as given in Huang, J. Chem. Theory Comput., 20, 7990, 2024). A shift uses no measured value. The valence edge of Si is its bulk's, at the layer's middle in the clean stack, in each functional's own bands, and a crystal's includes spin–orbit coupling. Its distance from this cell's last filled level is our DFT code's, with r²SCAN's for PBEsol. A measurement from the Fermi level is higher by that level's height over the edge. An IAO charge is an atom's charge in our DFT code's intrinsic atomic orbitals, in HSE06, without the hole. Atoms keep their numbers in the clean stack. A depth counts from the plane that divides two layers, which an interface's own atoms can lie on either side of. Both interfaces are Si(001) under SiO₂. Added atoms follow the last. A change is an atom's binding energy with the defect, less its own in the clean stack. Places in Å count from the defect's centre, with z across the layers.", "mean_lines_of_the_clean_stack": [{"line": "Si 2p", "layer": "Si", "inner_atoms": 72, "of_which_a_hole_counts_in_the_mean": 1, "shift_eV": "the zero", "Si 2p binding energy from the valence edge of Si, eV": {"HSE06": 99.15, "r²SCAN": 99.28, "PBEsol": 99.6}, "standard_deviation_of_their_initial_state_shifts_in_PBEsol_eV": 0.08, "slope_of_the_layer's_initial_state_shifts_along_z_in_PBEsol_eV_per_nm": -0.02, "part of the line that is screening by the other layers, in the continuum model, eV": 0.02}, {"line": "Si 2p", "layer": "amorphous SiO₂", "inner_atoms": 17, "of_which_a_hole_counts_in_the_mean": 3, "shift_eV": {"HSE06": 4.18, "r²SCAN": 4.29, "PBEsol": 3.9}, "Si 2p binding energy from the valence edge of Si, eV": {"HSE06": 103.33, "r²SCAN": 103.57, "PBEsol": 103.5}, "standard_deviation_of_their_initial_state_shifts_in_PBEsol_eV": 0.23, "slope_of_the_layer's_initial_state_shifts_along_z_in_PBEsol_eV_per_nm": 0.71, "part of the line that is screening by the other layers, in the continuum model, eV": -0.23}, {"line": "O 1s", "layer": "amorphous SiO₂", "inner_atoms": 27, "of_which_a_hole_counts_in_the_mean": 3, "shift_eV": "the zero", "O 1s binding energy from the valence edge of Si, eV": {"HSE06": 532.31, "r²SCAN": 532.62, "PBEsol": 532.79}, "standard_deviation_of_their_initial_state_shifts_in_PBEsol_eV": 0.16, "slope_of_the_layer's_initial_state_shifts_along_z_in_PBEsol_eV_per_nm": 0.71, "part of the line that is screening by the other layers, in the continuum model, eV": -0.23}], "the_same_atoms_in_the_clean_stack": [{"atom": "Si89", "place": "2.4 Å into the Si from interface 1", "bonds_angstrom": {"O107": 1.638, "Si83": 2.319, "Si104": 2.341, "Si86": 2.341}, "iao_charge": 0.47, "Si 2p shift, eV": {"HSE06": 0.52, "r²SCAN": 0.53, "PBEsol": 0.45}, "parts_of_PBEsol's_shift_eV": {"initial_state": 0.08, "final_state": 0.37}}, {"atom": "Si125", "place": "1.4 Å into the amorphous SiO₂ from interface 1", "bonds_angstrom": {"O152": 1.637, "O191": 1.638, "O201": 1.638, "Si103": 2.43}, "iao_charge": 1.49, "Si 2p shift, eV": {"HSE06": 3.12, "r²SCAN": 3.17, "PBEsol": 2.85}, "parts_of_PBEsol's_shift_eV": {"initial_state": 1.66, "final_state": 1.19}}, {"atom": "Si104", "place": "0.9 Å into the Si from interface 1", "bonds_angstrom": {"O196": 1.639, "O144": 1.647, "Si96": 2.307, "Si89": 2.341}, "iao_charge": 1.03, "Si 2p shift, eV": {"HSE06": 1.67, "r²SCAN": 1.7, "PBEsol": 1.49}, "parts_of_PBEsol's_shift_eV": {"initial_state": 0.8, "final_state": 0.69}}, {"atom": "O107", "place": "1.6 Å into the Si from interface 1", "bonds_angstrom": {"Si97": 1.618, "Si89": 1.638}, "bond_angles_degrees": [131], "iao_charge": -0.92, "O 1s shift, eV": {"HSE06": -1.6, "r²SCAN": -1.6, "PBEsol": -1.56}, "parts_of_PBEsol's_shift_eV": {"initial_state": -0.23, "final_state": -1.33}}], "with_the_defect": [{"charge": "+1", "net_spin_moment_mu_B": 0, "Fermi levels at which our DFT code's HSE06 has it lowest of the charges that stayed at the defect, in eV over the valence edge of Si where that layer comes nearest, in a gap of 1.13 eV": [0.0, 0.34], "place": "1.1 Å into the Si from interface 1", "new_bonds_angstrom": {"Si86–O107": 1.82, "Si89–H209": 1.48}, "broken_bonds_angstrom": {"Si86–Si89": 3.16}, "atoms_with_a_hole": [{"atom": "Si89", "which": "bonded to the added H", "place": "1.8 Å into the Si from interface 1", "bonds_angstrom": {"H209": 1.477, "O107": 1.754, "Si83": 2.295, "Si104": 2.335}, "iao_charge": 0.43, "Si 2p shift, eV": {"HSE06": 1.46, "r²SCAN": 1.4, "PBEsol": 1.14}, "parts_of_PBEsol's_shift_eV": {"initial_state": 0.73, "final_state": 0.41}, "change_eV": {"HSE06": 0.94, "r²SCAN": 0.87, "PBEsol": 0.7}, "parts_of_PBEsol's_change_eV": {"initial_state": 0.65, "final_state": 0.05}}, {"atom": "Si125", "which": "5.8 Å from the defect's centre", "place": "1.4 Å into the amorphous SiO₂ from interface 1", "bonds_angstrom": {"O201": 1.624, "O152": 1.637, "O191": 1.64, "Si103": 2.427}, "iao_charge": 1.5, "Si 2p shift, eV": {"HSE06": 3.34, "r²SCAN": 3.37, "PBEsol": 3.01}, "parts_of_PBEsol's_shift_eV": {"initial_state": 1.87, "final_state": 1.14}, "change_eV": {"HSE06": 0.22, "r²SCAN": 0.2, "PBEsol": 0.16}, "parts_of_PBEsol's_change_eV": {"initial_state": 0.21, "final_state": -0.05}}, {"atom": "Si104", "which": "1.8 Å from the defect's centre", "place": "0.8 Å into the Si from interface 1", "bonds_angstrom": {"O196": 1.629, "O144": 1.641, "Si96": 2.282, "Si89": 2.335}, "iao_charge": 1.06, "Si 2p shift, eV": {"HSE06": 2.16, "r²SCAN": 2.18, "PBEsol": 1.89}, "parts_of_PBEsol's_shift_eV": {"initial_state": 1.17, "final_state": 0.72}, "change_eV": {"HSE06": 0.49, "r²SCAN": 0.47, "PBEsol": 0.4}, "parts_of_PBEsol's_change_eV": {"initial_state": 0.37, "final_state": 0.03}}, {"atom": "O107", "which": "2.1 Å from the defect's centre", "place": "2.1 Å into the Si from interface 1", "bonds_angstrom": {"Si89": 1.754, "Si97": 1.769, "Si86": 1.817}, "bond_angles_degrees": [109, 125, 126], "iao_charge": -0.8, "O 1s shift, eV": {"HSE06": 0.58, "r²SCAN": 0.52, "PBEsol": 0.37}, "parts_of_PBEsol's_shift_eV": {"initial_state": 2.06, "final_state": -1.69}, "change_eV": {"HSE06": 2.17, "r²SCAN": 2.12, "PBEsol": 1.93}, "parts_of_PBEsol's_change_eV": {"initial_state": 2.29, "final_state": -0.36}}], "near_atoms_angstrom": {"Si89": [0.31, 0.17, -0.7], "H209": [1.33, 0.36, 0.35], "Si104": [-1.64, -0.54, 0.35], "O107": [-0.18, 1.83, -0.99], "O196": [-1.21, -1.26, 1.75], "O197": [-0.05, 2.0, 1.72], "O144": [-2.55, 0.79, 0.68], "Si97": [0.33, 2.82, 0.39], "Si83": [1.48, -0.69, -2.48], "O190": [0.9, -2.89, 1.53], "H106": [3.2, 0.48, 1.05], "O108": [1.92, 2.88, 0.16], "Si131": [-0.42, -2.52, 2.4], "Si96": [-2.77, -2.02, -0.97], "Si86": [-1.24, 2.37, -2.36], "Si92": [2.83, -1.96, -1.05], "O192": [0.57, 0.63, 3.9], "Si100": [4.04, -0.48, 0.29], "Si101": [-3.68, 1.92, 0.29], "Si87": [-4.01, -0.58, -2.35], "Si103": [-4.07, -3.09, 0.67], "Si125": [-3.01, -4.18, 2.56]}, "PBEsol's initial-state changes of the near atoms' lines, with no hole, eV": {"Si89 2p": 0.65, "Si104 2p": 0.37, "O107 1s": 2.29, "O196 1s": 0.33, "O197 1s": 0.6, "O144 1s": 0.46, "Si97 2p": 1.02, "Si83 2p": 0.44, "O190 1s": 0.42, "O108 1s": 0.68, "Si131 2p": 0.29, "Si96 2p": 0.25, "Si86 2p": 1.58, "Si92 2p": 0.36, "O192 1s": 0.38, "Si100 2p": 0.23, "Si101 2p": 0.38, "Si87 2p": 0.27, "Si103 2p": 0.21}}, {"charge": "0", "net_spin_moment_mu_B": 1, "hirshfeld_spins_in_dft's_HSE06": {"Si103": 0.53}, "Fermi levels at which our DFT code's HSE06 has it lowest of the charges that stayed at the defect, in eV over the valence edge of Si where that layer comes nearest, in a gap of 1.13 eV": [0.34, 1.02], "place": "0.5 Å into the Si from interface 1", "new_bonds_angstrom": {"Si125–H209": 1.46}, "broken_bonds_angstrom": {"Si103–Si125": 3.38}, "atoms_with_a_hole": [{"atom": "Si89", "which": "3.0 Å from the defect's centre", "place": "2.4 Å into the Si from interface 1", "bonds_angstrom": {"O107": 1.638, "Si83": 2.324, "Si104": 2.342, "Si86": 2.345}, "iao_charge": 0.47, "Si 2p shift, eV": {"HSE06": 0.55, "r²SCAN": 0.57, "PBEsol": 0.48}, "parts_of_PBEsol's_shift_eV": {"initial_state": 0.11, "final_state": 0.37}, "change_eV": {"HSE06": 0.03, "r²SCAN": 0.03, "PBEsol": 0.03}, "parts_of_PBEsol's_change_eV": {"initial_state": 0.03, "final_state": 0.0}}, {"atom": "Si125", "which": "bonded to the added H", "place": "1.9 Å into the amorphous SiO₂ from interface 1", "bonds_angstrom": {"H209": 1.46, "O201": 1.623, "O191": 1.627, "O152": 1.635}, "iao_charge": 1.59, "Si 2p shift, eV": {"HSE06": 3.27, "r²SCAN": 3.35}, "change_eV": {"HSE06": 0.15, "r²SCAN": 0.18}}, {"atom": "Si104", "which": "0.7 Å from the defect's centre", "place": "0.9 Å into the Si from interface 1", "bonds_angstrom": {"O196": 1.641, "O144": 1.649, "Si96": 2.32, "Si89": 2.342}, "iao_charge": 1.04, "Si 2p shift, eV": {"HSE06": 1.76, "r²SCAN": 1.79, "PBEsol": 1.57}, "parts_of_PBEsol's_shift_eV": {"initial_state": 0.9, "final_state": 0.67}, "change_eV": {"HSE06": 0.09, "r²SCAN": 0.09, "PBEsol": 0.07}, "parts_of_PBEsol's_change_eV": {"initial_state": 0.1, "final_state": -0.03}}, {"atom": "O107", "which": "3.9 Å from the defect's centre", "place": "1.7 Å into the Si from interface 1", "bonds_angstrom": {"Si97": 1.619, "Si89": 1.638}, "bond_angles_degrees": [131], "iao_charge": -0.92, "O 1s shift, eV": {"HSE06": -1.57, "r²SCAN": -1.58, "PBEsol": -1.54}, "parts_of_PBEsol's_shift_eV": {"initial_state": -0.2, "final_state": -1.34}, "change_eV": {"HSE06": 0.02, "r²SCAN": 0.02, "PBEsol": 0.02}, "parts_of_PBEsol's_change_eV": {"initial_state": 0.03, "final_state": -0.01}}], "near_atoms_angstrom": {"Si104": [0.21, 0.55, -0.36], "O196": [0.77, -0.26, 0.95], "O144": [-0.82, 1.73, 0.16], "Si96": [-0.87, -0.95, -1.76], "Si89": [1.7, 1.54, -1.88], "Si103": [-2.36, -2.02, -0.4], "O191": [0.42, -2.77, 1.85], "Si101": [-1.88, 2.89, -0.34], "H209": [-1.91, -2.09, 2.24], "O174": [-3.09, 0.52, 1.9], "O107": [2.74, 2.59, -1.17], "Si105": [-3.75, -0.73, 1.04], "Si125": [-1.02, -3.22, 2.46], "Si86": [0.43, 2.97, -3.23], "Si83": [3.15, 0.23, -3.14], "Si97": [2.51, 3.7, -0.01], "O200": [-4.35, -1.75, 2.18], "O152": [-1.66, -4.58, 1.82], "O201": [-0.87, -3.4, 4.07], "Si117": [-4.4, -1.66, 3.8], "O198": [-3.36, -2.68, 4.5]}, "PBEsol's initial-state changes of the near atoms' lines, with no hole, eV": {"Si104 2p": 0.1, "O196 1s": 0.04, "O144 1s": 0.03, "Si96 2p": -0.13, "Si89 2p": 0.03, "Si103 2p": -0.14, "O191 1s": -0.02, "Si101 2p": 0.08, "O174 1s": 0.06, "O107 1s": 0.03, "Si105 2p": 0.09, "Si125 2p": -0.46, "Si86 2p": 0.0, "Si83 2p": 0.03, "Si97 2p": 0.05, "O200 1s": -0.01, "O152 1s": 0.04, "O201 1s": -0.19, "Si117 2p": 0.12, "O198 1s": 0.2}}, {"charge": "−1", "net_spin_moment_mu_B": 0, "Fermi levels at which our DFT code's HSE06 has it lowest of the charges that stayed at the defect, in eV over the valence edge of Si where that layer comes nearest, in a gap of 1.13 eV": [1.02, 1.13], "place": "0.5 Å into the Si from interface 1", "new_bonds_angstrom": {"Si125–H209": 1.46}, "broken_bonds_angstrom": {"Si103–Si125": 3.04}, "atoms_with_a_hole": [{"atom": "Si89", "which": "3.0 Å from the defect's centre", "place": "2.4 Å into the Si from interface 1", "bonds_angstrom": {"O107": 1.64, "Si83": 2.325, "Si104": 2.346, "Si86": 2.349}, "iao_charge": 0.47, "Si 2p shift, eV": {"HSE06": 0.19, "r²SCAN": 0.22, "PBEsol": 0.18}, "parts_of_PBEsol's_shift_eV": {"initial_state": -0.18, "final_state": 0.36}, "change_eV": {"HSE06": -0.33, "r²SCAN": -0.32, "PBEsol": -0.27}, "parts_of_PBEsol's_change_eV": {"initial_state": -0.26, "final_state": -0.01}}, {"atom": "Si125", "which": "bonded to the added H", "place": "1.9 Å into the amorphous SiO₂ from interface 1", "bonds_angstrom": {"H209": 1.457, "O191": 1.632, "O152": 1.641, "O201": 1.65}, "iao_charge": 1.54, "Si 2p shift, eV": {"HSE06": 2.58, "r²SCAN": 2.68, "PBEsol": 2.4}, "parts_of_PBEsol's_shift_eV": {"initial_state": 0.8, "final_state": 1.6}, "change_eV": {"HSE06": -0.54, "r²SCAN": -0.5, "PBEsol": -0.45}, "parts_of_PBEsol's_change_eV": {"initial_state": -0.86, "final_state": 0.41}}, {"atom": "Si104", "which": "0.7 Å from the defect's centre", "place": "0.9 Å into the Si from interface 1", "bonds_angstrom": {"O196": 1.648, "O144": 1.655, "Si96": 2.316, "Si89": 2.346}, "iao_charge": 1.02, "Si 2p shift, eV": {"HSE06": 1.28, "r²SCAN": 1.34, "PBEsol": 1.18}, "parts_of_PBEsol's_shift_eV": {"initial_state": 0.51, "final_state": 0.67}, "change_eV": {"HSE06": -0.39, "r²SCAN": -0.37, "PBEsol": -0.31}, "parts_of_PBEsol's_change_eV": {"initial_state": -0.29, "final_state": -0.02}}, {"atom": "O107", "which": "3.9 Å from the defect's centre", "place": "1.7 Å into the Si from interface 1", "bonds_angstrom": {"Si97": 1.617, "Si89": 1.64}, "bond_angles_degrees": [132], "iao_charge": -0.92, "O 1s shift, eV": {"HSE06": -1.9, "r²SCAN": -1.89, "PBEsol": -1.8}, "parts_of_PBEsol's_shift_eV": {"initial_state": -0.47, "final_state": -1.33}, "change_eV": {"HSE06": -0.31, "r²SCAN": -0.29, "PBEsol": -0.24}, "parts_of_PBEsol's_change_eV": {"initial_state": -0.24, "final_state": 0.0}}], "near_atoms_angstrom": {"Si104": [0.18, 0.52, -0.45], "O196": [0.76, -0.28, 0.88], "O144": [-0.81, 1.73, 0.09], "Si96": [-0.96, -0.98, -1.79], "Si89": [1.68, 1.53, -1.94], "Si103": [-2.1, -2.27, -0.27], "O191": [0.47, -2.79, 1.86], "O174": [-3.05, 0.46, 1.8], "H209": [-1.87, -2.04, 2.38], "Si105": [-3.62, -0.84, 0.91], "O107": [2.73, 2.58, -1.23], "Si125": [-1.01, -3.22, 2.41], "Si86": [0.42, 2.98, -3.29], "Si97": [2.51, 3.71, -0.1], "Si83": [3.15, 0.23, -3.2], "O200": [-4.3, -1.8, 2.08], "O152": [-1.65, -4.63, 1.86], "O201": [-0.83, -3.46, 4.03], "Si117": [-4.36, -1.71, 3.69], "O198": [-3.35, -2.73, 4.44], "Si137": [-2.02, -3.35, 5.11]}, "PBEsol's initial-state changes of the near atoms' lines, with no hole, eV": {"Si104 2p": -0.29, "O196 1s": -0.31, "O144 1s": -0.33, "Si96 2p": -0.67, "Si89 2p": -0.26, "Si103 2p": -1.35, "O191 1s": -0.48, "O174 1s": -0.41, "Si105 2p": -0.44, "O107 1s": -0.24, "Si125 2p": -0.86, "Si86 2p": -0.25, "Si97 2p": -0.18, "Si83 2p": -0.25, "O200 1s": -0.48, "O152 1s": -0.4, "O201 1s": -0.8, "Si117 2p": -0.26, "O198 1s": -0.17, "Si137 2p": -0.53}}], "agreement_of_the_functionals_on_the_changes": {"margin": 0.1, "all methods": {"on_each_atom's_sign": {"agree": 9, "disagree": 0, "too_close_to_tell": 3}, "on_each_pair's_order": {"agree": 57, "disagree": 0, "too_close_to_tell": 9}}, "r²SCAN against HSE06": {"on_each_atom's_sign": {"agree": 9, "disagree": 0, "too_close_to_tell": 3}, "on_each_pair's_order": {"agree": 58, "disagree": 0, "too_close_to_tell": 8}, "mean_difference": -0.00333, "mean_absolute_difference_as_percent_of_the_mean_size": 4.9, "mean_absolute_difference_in_changes_between_atoms_as_percent_of_their_mean_size": 4.8}, "PBEsol against HSE06": {"on_each_atom's_sign": {"agree": 8, "disagree": 0, "too_close_to_tell": 3}, "on_each_pair's_order": {"agree": 48, "disagree": 0, "too_close_to_tell": 7}, "mean_difference": -0.0318, "mean_absolute_difference_as_percent_of_the_mean_size": 17.2, "mean_absolute_difference_in_changes_between_atoms_as_percent_of_their_mean_size": 16.3}}, "median minutes for one hole on 32 CPUs, with each functional starting from the last one's orbitals": {"PBEsol": 2.3, "r²SCAN": 3.2, "HSE06": 11.3}, "run_times": ["single points of the ground state in VASP, in PBEsol, then r²SCAN, then HSE06, 4 runs (208 to 209 atoms): 1,283 to 3,117 s each on 32 vCPUs (AMD EPYC, Intel Xeon).", "single points with a core hole in VASP, in PBEsol, then r²SCAN, then HSE06, 23 runs (208 to 209 atoms): 783 to 2,461 s each on 32 vCPUs (AMD EPYC, Intel Xeon)."]}